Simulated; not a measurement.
{"formula": "RbDy2CuSeS3", "space_group": "Cmcm", "property": "relaxed structure and formation energy", "method": {"name": "r²SCAN", "program": "our DFT code", "known_error": "On compounds of trivalent lanthanides with 4f in the core in our tests, it missed measured volumes by 1.5% and five formation enthalpies by 0.1 eV per atom on average. Its competing phases and elements may have used any of our builds. Put on one zero, their energies agreed within 0.13 meV per atom in nine of ten, but about one magnetic run in fifty ended in another state."}, "notes": ["A learned potential took the relaxation's first steps, and DFT finished it. No distortion of lower symmetry was looked for, except any that an order of spins or orbitals brings, so the crystal may be unstable against one.", "The hull is built from a list of measured and predicted phases of these elements, in the same method. Most of those were relaxed by a learned potential and then loosely by DFT, which in a few left the potential's cell as it was.", "A label such as S1 counts that element's sites, in the structure's order.", "Our list of phases has no other structure of this formula, so none was compared.", "Dy is calculated as trivalent, with its 4f electrons held in the core, so their moment and levels are left out. Its PAW file is pslibrary's, regenerated with an added f projector that was set by agreement with VASP.", "Holding 4f in the core leaves false steps in formation energy from one lanthanide to the next. The energy above the hull mostly cancels these steps. A frozen 4f shell overstates the lanthanides' contraction. In our r²SCAN tests against measured cells, insulators' volumes were typically 2% too large with Pr or Nd and 1 to 2% too small with Dy to Tm, against 0.5% too large with Y, La or Lu.", "r²SCAN puts Cu's and Ag's filled d levels too high, so such a compound's gap is typically 0.6 to 1.1 eV too narrow, and can close."], "structure": {"cell": {"a": 4.009, "b": 13.814, "c": 13.879}, "sites": [["Rb", "4c", 0, 0.1165, 0.25], ["Dy", "8f", 0, 0.3661, 0.0583], ["Cu", "4c", 0, 0.8318, 0.25], ["Se", "4c", 0, 0.4316, 0.25], ["S", "4a", 0, 0, 0], ["S", "8f", 0, 0.2572, 0.6077]], "relaxed_in": "r²SCAN", "before_relaxation": {"source": "a calculated one from the Open Quantum Materials Database", "space_group": "Cmcm", "cell": {"a": 4.017, "b": 13.888, "c": 13.948}, "sites": [["Rb", "4c", 0, 0.1162, 0.25], ["Dy", "8f", 0, 0.3661, 0.0584], ["Cu", "4c", 0, 0.8309, 0.25], ["Se", "4c", 0, 0.4318, 0.25], ["S", "4a", 0, 0, 0], ["S", "8f", 0, 0.2573, 0.6071]]}}, "values": {"formation_energy_eV_per_atom": -1.877, "energy_above_hull_meV_per_atom": 7, "band_gap_eV": 1.06, "gap_is_direct": false, "least_direct_gap_eV": 1.14, "density_g_per_cm3": 5.61, "volume_Å3_per_atom": 24.02, "magnetic_order_without_4f_moments": "none", "dimensions_of_bonding": 3, "is_polar": false, "nearest_neighbours_Å": {"Cu–S": 2.33, "Cu–Se": 2.43, "Dy–S": 2.72, "Rb–Se": 3.25}, "neighbours": {"Rb": "2 Se at 3.25 Å, 6 S (4 at 3.31 and 2 at 3.82 Å) and 2 Cu at 3.59 Å", "Dy": "5 S (2 at 2.72, 1 at 2.75 and 2 at 2.85 Å) and 1 Se at 2.81 Å [DyS₅Se octahedron, angles 82 to 97°]", "Cu": "2 S at 2.33 Å and 2 Se at 2.43 Å [CuS₂Se₂ tetrahedron, angles 107 to 116°]", "Se": "2 Cu at 2.43 Å (111° apart), 2 Dy at 2.81 Å and 2 Rb at 3.25 Å", "S1": "4 Dy at 2.85 Å and 2 Rb at 3.82 Å", "S2": "1 Cu at 2.33 Å, 3 Dy (2 at 2.72 and 1 at 2.75 Å) and 2 Rb at 3.31 Å"}, "shortest_distances_of_other_pairs_Å": {"Dy–Cu": 3.36}, "lowest_mixture_of_other_formulas": [{"formula": "RbDy2CuS4", "space_group": "Cmcm", "share_of_atoms": 0.75, "formation_energy_eV_per_atom": -1.925, "structure_is_by_analogy": true}, {"formula": "RbDy2CuSe4", "space_group": "Cmcm", "share_of_atoms": 0.25, "formation_energy_eV_per_atom": -1.761, "structure_is_from": "the Materials Project"}], "energy_above_that_mixture_meV_per_atom": 7}, "notes_on_the_results": {"notes": ["Through its 1 Se and 5 S, Dy shares edges with 5 Dy and 2 Cu, and corners with 3 Dy (Dy–Se/S–Dy 142 to 180°) and 1 Cu. Through its 2 Se and 2 S, Cu shares edges with 4 Dy, and corners with 2 Dy and 2 Cu (Cu–Se–Cu 111°). That count leaves out Rb.", "The formation energy is relative to bcc Rb, hcp Dy (taken without spin, though weak 5d moments would lower that metal by about 20 meV per atom in r²SCAN with 4f frozen), fcc Cu, trigonal Se and orthorhombic S₈.", "No moments survive from a start with parallel spins.", "The band gap is indirect, from Γ to the zone-boundary point k = (0, 1, 0). The least direct gap lies at the zone-boundary point k = (0, 1, 0). Here k is in the reciprocal axes of the conventional cell."]}, "run_times": {"relaxation_and_ground_state": ["The learned potential PET-OMat, first guess at the structure, which DFT may not use (16 atoms): 9 s on 4 vCPUs (AMD EPYC).", "Our DFT code, r²SCAN single point, 2 runs (16 atoms): 31 s (96 k-points) and 49 s (24 k-points, spin-polarised) on 4 vCPUs (Intel Xeon).", "Our DFT code, r²SCAN relaxation (16 atoms, 24 k-points, 5 steps): 34 s on 4 vCPUs (Intel Xeon).", "Our DFT code, r²SCAN single point with band energies (16 atoms, 24 k-points, bands at 60 k-points): 33 s on 16 vCPUs (AMD EPYC).", "Our DFT code, r²SCAN single point with band energies (16 atoms, 24 k-points, bands at 10 k-points): 28 s on 4 vCPUs (Intel Xeon).", "Together these used 19 vCPU-minutes."]}}